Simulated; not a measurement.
{"formula": "CoNbS2", "space_group": "P2_1/c", "property": "orbital make-up of the electronic states", "method": {"name": "r²SCAN, with Löwdin's projections of the states", "program": "our DFT code", "known_error": "In our tests on 61 crystals, our DFT code and VASP agreed within 0.05 eV on a centre and 1 point on a share nine times in ten, but another choice of orbitals often changes a share by 10 to 60% of itself, and typically moves a centre by 0.1 eV, or by 0.3 for an early metal's d and 0.7 for a metal's p."}, "notes": ["Our DFT code projects the states on free atoms' orbitals, made orthogonal by Löwdin's method, and our own script averages over energy, so counts and shares are approximate.", "A shell's centre is the mean energy of the middle 80% of its filled states, over all its element's atoms, and its marks are the means around their 10% and 90% points. Its count includes its share of the bonds, so a formally empty shell has one too.", "Energies are from the Fermi level, and states are counted down to −12 eV, or −17 for Nb 4d and S 3p. A shell may have gaps between its marks, so its centre is a mean and needn't be a level. Weight in a distant band can pull a mark far out, and the centre too.", "Densities of states are of both spins, and are converged to about 5%, except beside narrow peaks and in dips. Those at the Fermi level are averaged over about 0.1 eV, so beside a steep edge they take in its tail.", "The rest of the states lies in shells that aren't named, such as most elements' outer s, or in no orbital, as between the atoms. Most metals' empty p shells aren't projected on, so their neighbours' counts and shares take in part of that weight.", "The remaining notes are on the crystal's structure and ground state.", "Without a U, r²SCAN can turn an insulating sulfide or selenide with moments into a metal, as r²SCAN did GaV₄S₈ in our tests, though most such metals had no gap in HSE06 either.", "r²SCAN can give a metal moments that are too large, or that the real one lacks, and can choose the wrong order.", "r²SCAN puts the magnetic metals Cr, Fe and Co too low in energy beside many of their compounds, so this crystal's energy above the hull may be too high."], "structure": {"cell": {"a": 5.699, "b": 12.952, "c": 8.804, "beta": 130.18}, "sites": [["Co", "4e", 0.2237, 0.1421, 0.3565], ["Co", "4e", 0.2386, 0.6398, 0.6072], ["Nb", "4e", 0.1767, 0.5642, 0.8727], ["Nb", "4e", 0.33, 0.063, 0.1266], ["S", "4e", 0.0947, 0.1985, 0.8735], ["S", "4e", 0.2186, 0.5732, 0.3724], ["S", "4e", 0.2976, 0.0779, 0.6238], ["S", "4e", 0.4014, 0.6991, 0.1222]], "relaxed_in": "r²SCAN", "starting_structure": "a calculated one from the Alexandria database"}, "values": {"filled_shells": {"Co 3d": {"electrons_per_atom": 7.8, "centre_eV": -2.26, "lower_mark_eV": -5.1, "upper_mark_eV": -0.7}, "Nb 4d": {"electrons_per_atom": 4.2, "centre_eV": -3.41, "lower_mark_eV": null, "upper_mark_eV": -0.7}, "S 3p": {"electrons_per_atom": 4.5, "centre_eV": -4.99, "lower_mark_eV": -7.0, "upper_mark_eV": -2.2}}, "states_at_the_fermi_level_per_eV_per_atom": 0.2, "mean_states_per_eV_per_atom_in_ranges_from_the_fermi_level": {"−1.5 to 0 eV": 0.67, "−0.3 to 0 eV": 0.36, "0 to 0.3 eV": 0.31, "0 to 1.5 eV": 0.55}, "shares_at_the_fermi_level_percent": {"Co 3d": 41, "Nb 4d": 39, "S 3p": 15, "the rest": 5}, "states_at_the_fermi_level_per_eV_per_atom_of_its_element": {"Co 3d": 0.33, "Nb 4d": 0.32, "S 3p": 0.061}}, "ground_state": {"method": "r²SCAN", "program": "our DFT code", "energy_above_hull_meV_per_atom": 152, "magnetic_order": "antiferromagnetic"}, "notes_on_the_results": {"notes": ["Part of Nb 4d lies far down, among the s bands, which pull its lower mark down to −8.9 eV, so that isn't given as a value.", "Within 1.5 eV of the Fermi level the density of states, per eV and atom and averaged over about 0.1 eV, is highest (0.97) at −1.45 eV. It stays above half of that from −2.98 to −0.28 eV, which reaches beyond those 1.5 eV. Within 1.5 eV of the Fermi level it is lowest (0.20) at +0.05 eV.", "The remaining notes are on the crystal's structure and ground state.", "The crystal's relaxation began in space group Pnma with 16 atoms in the primitive cell, and didn't keep that symmetry.", "Against the structure on which the magnetic orders were first compared, the lowest one's relaxation shifts atoms by up to 0.13 Å."]}, "run_times": {"this_property": ["Our DFT code, r²SCAN single point with density of states (64 atoms, 48 k-points, 320-point k-mesh for the density of states, spin-polarised): 10 min on 16 vCPUs (AMD EPYC)."]}}